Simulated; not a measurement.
{"formula": "CaGeN2", "space_group": "I-42d", "property": "quasiparticle band gap", "method": {"name": "G₀W₀ from r²SCAN, without phonons or spin–orbit coupling, but for the values that name the coupling", "program": "dft", "known_error": "In our tests on 44 semiconductors without heavy atoms, none an oxide, G₀W₀ from r²SCAN missed the measured band gap by 0.15 eV on average, and was more often too wide."}, "notes": ["For the gap with spin–orbit coupling, each band edge is moved as the coupling moves it in r²SCAN.", "Excitons absorb light below this gap: by some tens of meV in a covalent semiconductor, by up to several tenths of an eV in an oxide, and by 1 to 4 eV where molecular ions or separate groups, such as NO₂⁻ or VO₄³⁻, hold them.", "The DFT code gives the quasiparticle levels, and our own scripts extrapolate them in plane waves and k-points and interpolate them onto a denser mesh of k-points.", "The remaining notes are on the crystal's structure and ground state.", "A real form can lie above another if it is made at high pressure or temperature. DFT can also misrank two forms, as r²SCAN puts rutile above anatase, and hcp Co above bcc."], "caution": "The crystal's structure or ground state is in some doubt; see the notes after the results.", "structure": {"cell": {"a": 5.419, "c": 7.157}, "sites": [["Ca", "4a", 0, 0, 0], ["Ge", "4b", 0, 0, 0.5], ["N", "8d", 0.3295, 0.25, 0.125]], "relaxed_in": "r²SCAN", "starting_structure": "a calculated one from the Materials Project"}, "values": {"band_gap_eV": 4.33, "gap_type": "direct", "valence_top_at": "Γ", "conduction_bottom_at": "Γ", "least_direct_gap_eV": 4.33, "numerical_error_eV": 0.06, "quasiparticle_weight_at_valence_top": 0.78, "quasiparticle_weight_at_conduction_bottom": 0.82, "gap_between_the_same_states_in_r²SCAN_eV": 3.35, "gap_between_the_same_states_with_bare_exchange_eV": 10.9, "band_gap_with_spin_orbit_eV": 4.33, "least_direct_gap_with_spin_orbit_eV": 4.33}, "ground_state": {"method": "r²SCAN", "program": "dft", "energy_above_hull_meV_per_atom": 7, "band_gap_eV": 3.35, "magnetic_order": "none"}, "notes_on_the_results": {"notes": ["On 64 k-points, with the screening and the empty bands cut off at 100 eV, G₀W₀'s gap is an unconverged 4.12 eV. Extrapolating the mesh, from 27 and 64 points, changes that by −0.01 eV. Extrapolating the basis, by runs with harder PAW files and cutoffs of up to 400 eV on a coarser mesh, and by a remainder that is fitted to higher cutoffs in small cells, changes it by +0.21 eV. The numerical error is about ±0.06 eV, mostly from the basis.", "Spin–orbit coupling changes r²SCAN's gap by under 0.02 eV.", "The remaining notes are on the crystal's structure and ground state.", "The crystal lies 7 meV per atom above another structure of this formula, one from our own calculations in space group Pca2_1."]}, "run_times": {"this_property": ["G₀W₀@r²SCAN quasiparticle energies with their ground state, 6 runs (8 atoms): from 8 s (4 k-points, 273 bands, 100 eV screening cutoff) to 2.5 min (4 k-points, 1,943 bands, 400 eV screening cutoff) on 4 vCPUs (AMD EPYC), summing to 4.3 min.", "r²SCAN single point with band energies (8 atoms, 5×5×5 k-mesh, bands at 5 k-points): 6 s on 4 vCPUs (AMD EPYC).", "r²SCAN+SOC single point with band energies (8 atoms, 5×5×5 k-mesh, with a search for the band edges over many further k-points): 7 s on 16 vCPUs (AMD EPYC).", "Together these used 20 vCPU-minutes."]}}